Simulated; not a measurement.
{"formula": "BaInCrF6", "space_group": "P3m1", "property": "electric field gradients and quadrupole couplings", "method": {"name": "r²SCAN+U (U = 1 eV on Cr)", "program": "dft", "known_error": "In our tests on 74 crystals, none a known magnet or with a U, 83 quadrupole couplings lay typically 10% from the measured ones, but small ones can be far off, and in four salts with nearly degenerate d orbitals Fe's Mössbauer splittings were mostly 1.6 to 3 times too large."}, "notes": ["The gradients are for atoms at rest. Vzz is the tensor's principal value of largest size. A coupling is the size of eQVzz/h, for the isotope's tabulated quadrupole moment Q (Stone, IAEA, INDC(NDS)-0833, 2021). A site's number counts its element's sites in the structure's order.", "Spin–orbit coupling is left out, which can move the gradients at and beside In. In our tests it moved some heavy elements' by next to nothing, and Bi's in Bi₂Se₃ by over half.", "The gradients are those of the magnetic state, whose order, uneven filling of the orbitals or slight distortion can give a site a gradient or an asymmetry that the structure's symmetry forbids. Where it makes a site's atoms differ, the largest is given. An NQR line leaves out the hyperfine field of that order, which would split it.", "The remaining notes are on the crystal's structure and ground state.", "In our tests on five chlorides and bromides, the gap in r²SCAN with a U was up to 1.5 eV too narrow. We have tested no fluoride, whose gap may be several eV too narrow.", "r²SCAN+U can choose the wrong magnetic order, or give one to a crystal that really has none."], "caution": "The crystal's structure or ground state is in some doubt; see the notes after the results.", "values": {"sites": {"Ba": {"Vzz_1e21_V_per_m2": -1.84, "asymmetry": 0.0, "isotope": "137Ba", "quadrupole_coupling_size_MHz": 10.5, "highest_NQR_line_MHz": 5.24}, "In": {"Vzz_1e21_V_per_m2": -0.88, "asymmetry": 0.0, "Vzz_axis": "along c", "isotope": "115In", "quadrupole_coupling_size_MHz": 16.5, "highest_NQR_line_MHz": 2.75}, "Cr": {"Vzz_1e21_V_per_m2": 0.74, "asymmetry": 0.0, "isotope": "53Cr", "quadrupole_coupling_size_MHz": 2.69, "highest_NQR_line_MHz": 1.35}, "F1": {"Vzz_1e21_V_per_m2": 6.63, "asymmetry": 0.29}, "F2": {"Vzz_1e21_V_per_m2": 7.25, "asymmetry": 0.11}}}, "structure": {"cell": {"a": 5.759, "c": 4.664}, "sites": [["Ba", "1a", 0, 0, 0], ["In", "1b", "1/3", "2/3", 0.4642], ["Cr", "1c", "2/3", "1/3", 0.6825], ["F", "3d", 0.5083, 0.4917, 0.9132], ["F", "3d", 0.8323, 0.1677, 0.4713]], "relaxed_in": "r²SCAN+U (U = 1 eV on Cr)", "starting_structure": "a calculated one from the Alexandria database"}, "ground_state": {"method": "r²SCAN+U", "program": "dft", "energy_above_hull_meV_per_atom": 44, "magnetic_order": "ferromagnetic", "kind_of_order_is_decided_in_this_method": false}, "notes_on_the_results": {"notes": ["By Löwdin's projections, In's p orbital along the axis of Vzz holds 0.21 electrons, and the two across it 0.21 each on average. These counts move charge from anions to cations, so they compare only between sites with like neighbours, and to about 0.03 electron. In our tests an imbalance of under 0.2 electron followed the gradient poorly.", "The remaining notes are on the crystal's structure and ground state.", "The magnetic order is undecided, since the lowest states are too close to rank with confidence.", "The gap depends on the order: in r²SCAN+U and on the same k-points, another state, with opposed spins and no net moment, has a gap that is 0.14 eV wider."]}, "run_times": {"this_property": ["r²SCAN+U single point with electric field gradients (9 atoms, 384 k-points, spin-polarised): 49 s on 4 vCPUs (AMD EPYC).", "r²SCAN+U single point (9 atoms, 384 k-points, spin-polarised): 49 s on 4 vCPUs (AMD EPYC).", "Together these used 6.5 vCPU-minutes."]}}